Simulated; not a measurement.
{"formula": "Sn", "space_group": "I4_1/amd", "property": "dilute substitutional solute", "of": {"solute": "W"}, "method": {"name": "r²SCAN supercell, relaxed in a fixed cell and corrected for its strain", "program": "dft", "known_error": "In pure non-magnetic metals, plain r²SCAN missed 22 measured heats of solution by 0.13 eV on average and up to 0.5, 32 changes of volume by 0.6 Å³ and up to 3.8, with transition metals' the worst, and 18 bindings with a vacancy by 0.07 eV and up to 0.2, and all three heats at saturation were 0.3 to 0.7 eV too high."}, "notes": ["One atom of W took the place of one of Sn in a supercell of 48 atoms that repeats every 11.8 Å, and the atoms were relaxed in the fixed cell.", "No site between the atoms was calculated. Each relaxation kept its starting symmetry, so a lower form with less would have been missed. Zero-point motion and the entropy of vibrations are left out.", "The values leave out spin–orbit coupling.", "The remaining notes are on the crystal's structure and ground state.", "A real form can lie above another if it is made at high pressure or temperature. DFT can also misrank two forms, as r²SCAN puts rutile above anatase, and hcp Co above bcc.", "r²SCAN puts grey tin, the reference for Sn, about 0.1 eV per atom too far below white tin, the metal (against the real difference in Mehl et al., arXiv:2010.07168). So a metal's formation energy can be about 0.1 eV too high for each Sn atom, as our fit to measured intermetallics also finds, with a wide scatter. That changes its energy above the hull only where elemental Sn is a competing phase."], "caution": "Some of these results are doubtful; see the notes after them.", "structure": {"origin_choice": 2, "cell": {"a": 5.881, "c": 3.19}, "sites": [["Sn", "4a", 0, 0.75, 0.125]], "relaxed_in": "r²SCAN", "starting_structure": "a measured one from the Crystallography Open Database"}, "values": {"replaces": "Sn", "heat_of_solution_from_its_element_eV": 3.0, "the_same_with_the_replaced_atom_put_in_its_reference_form_eV": 2.88, "heat_of_solution_at_saturation_eV": null, "change_of_volume_Å3_per_solute_atom": -8.5, "solute_moment_μB": 0.9, "strongest_binding_with_a_neighbouring_vacancy_eV": -0.06}, "ground_state": {"method": "r²SCAN", "program": "dft", "energy_above_hull_meV_per_atom": 126, "magnetic_order": "none"}, "notes_on_the_results": {"notes": ["Its heat of solution is 2.88 eV, counted from bcc W (space group Im-3m). None of the compounds of W that were calculated would form first, so the heat at saturation is the same. The higher that is, the less dissolves. The heats in these notes put the replaced atom in its element's reference form, which by this method lies 126 meV per atom below the host. That lowers them by as much, or by more where a compound sets one. The heat at saturation isn't settled for this form of the host, and is only for information.", "Relaxing moves the nearest atoms: 6 Sn by 0.26 Å inwards on average. By the cell's stress and the host's bulk modulus, each atom of W would shrink the crystal by 8.5 Å³, or 31% of a mean atom's volume. The W has a moment of 0.90 μB. A real solute's may fluctuate or be screened, which this calculation can't show, and its size and heat depend on it. The cell has a net moment of 1.11 μB, along the solute's.", "Its binding energy with a vacancy of Sn at 3.19 Å is −0.06 eV, so they repel. There the W moves 0.10 Å away from the empty site. With other neighbours it is −0.22 eV for Sn at 3.05 Å. Each is counted from the solute and the vacancy in cells of their own, with every cell corrected for its strain.", "With the vacancy, the cell has a net moment of 0.9 μB, which the real crystal may lack, and the binding energy is that of this magnetic state.", "The remaining notes are on the crystal's structure and ground state.", "Another structure of this formula, a measured one (COD 9008568) in space group Fd-3m, lies 126 meV per atom below the crystal."]}, "run_times": {"this_property": ["Choice of a supercell: 3 s on 16 vCPUs (Intel Xeon).", "r²SCAN single point, 3 runs (2 atoms, 3,000 k-points): 8 s each on 4 vCPUs (AMD EPYC), summing to 24 s.", "r²SCAN single point, 7 runs: from 40 s (47 atoms, 16 k-points, spin-polarised) to 8.8 min (47 atoms, 5×5×5 k-mesh, spin-polarised) on 16 vCPUs (AMD EPYC), summing to 21 min.", "r²SCAN relaxation in a fixed cell, 11 runs (16 k-points): from 36 s (47 atoms, 4 steps) to 2.1 min (47 atoms, 11 steps) on 16 vCPUs (AMD EPYC), summing to 13 min.", "Together these used 9.1 vCPU-hours.", "Its runs, timed or not, include those on the perfect crystal, but not any shared ones behind its elements' energies and its competing phases."]}}